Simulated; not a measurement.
{"formula": "CsNpBr6", "space_group": "R-3m", "property": "magnetic ground state among collinear orders", "method": {"name": "r²SCAN+rVV10", "program": "dft", "known_error": "On compounds of Ce, Yb and the actinides in our tests, it told rightly whether a magnet has a net moment or is an antiferromagnet in 29 of 41, and gave moments to 30 of 43 that have no magnetic order."}, "notes": ["The moments are spins alone, and a site's is that within a sphere whose radius is about 0.4 of its atom's shortest bond.", "The values with spin–orbit coupling rest on a further run, with no atom moved and the spins started along c. All the others leave it out. A small change in an actinide's spin doesn't show that the coupling matters little.", "A partly filled 5f shell has several states in r²SCAN, and a calculation can end in one that is up to 0.1 eV per atom above the lowest, with another gap and another ranking of the magnetic orders.", "The moments on neptunium are the spins alone, without the orbital moment, which opposes the spin and is usually as large or larger. The real moments on neptunium, and their order, may be quite different, or they may vanish.", "r²SCAN puts the filled 5f levels of neptunium too high and the empty ones too low, so the real gap may be much wider than r²SCAN's, as it was by 1.5 to 2 eV in our tests of three dioxides."], "caution": "Some of these results are doubtful; see the notes after them.", "structure": {"cell": {"a": 10.372, "c": 9.528}, "sites": [["Cs", "3a", 0, 0, 0], ["Np", "3b", 0, 0, 0.5], ["Br", "18h", 0.1203, 0.8797, 0.6658]], "relaxed_in": "r²SCAN+rVV10", "starting_structure": "a calculated one from the Open Quantum Materials Database"}, "values": {"magnetic_order": "antiferromagnetic", "kind_of_order_is_decided_in_this_method": true, "net_moment_μB_per_formula_unit": 0.0, "site_moments_μB": {"Np": [2.36, -2.36], "Br": [0.07, -0.07]}, "with_spin_orbit": {"sizes_of_spin_moments_μB": {"Np": 2.18}}, "without_it_on_the_same_k_points": {"sizes_of_spin_moments_μB": {"Np": 2.36}}, "list_of_orders": [{"order": "the ground state's order (spins opposed in 2/3 of the Np–Np pairs at 6.78 Å)", "energy_meV_per_magnetic_atom": -1.5}, {"order": "spins opposed in all of the Np–Np pairs at 6.78 Å", "energy_meV_per_magnetic_atom": -1.5}, {"order": "spins opposed in 1/3 of the Np–Np pairs at 6.78 Å", "energy_meV_per_magnetic_atom": -1.0}, {"order": "parallel spins", "energy_meV_per_magnetic_atom": 0}]}, "ground_state": {"method": "r²SCAN+rVV10", "program": "dft", "energy_above_hull_meV_per_atom": 46}, "notes_on_the_results": {"notes": ["By their coarse meshes of k-points, the list's energies can be several meV off.", "Spins are opposed in 2/3 of the Np–Np pairs at 6.78 Å and in 2/3 at 8.73 Å. The spins form alternating (110) layers, 5.2 Å apart. With its spins parallel, the net moment is 2.00 μB per formula unit, which counts the spin outside the spheres too.", "This is the lowest state found from five collinear starts. The list's distances and energies, per Np, are from rougher runs with fewer k-points, on the structure relaxed from parallel spins. With the full k-points, and relaxed only where that promised a gain, this state lies 1.5 meV per Np below parallel spins. Relaxing this order promised next to no gain, so its structure is the one to which the parallel start relaxed. The list leaves out the state without moments, which lies at +1003."]}}